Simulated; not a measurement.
{"formula": "Ag2CoAlF7", "space_group": "P-1", "property": "electronic permittivity and Born charges", "method": {"name": "HSE06 perturbation theory, with the ions held, on the structure from r²SCAN+U (U = 2.3 eV on Co), in its magnetic order", "program": "dft", "known_error": "In our tests of HSE06 on 15 magnetic insulators, beside four in which it gave no value or didn't finish, the electronic permittivity was typically 6% from the measured one, and no crystal's mean error was much over 10%, except in two compounds of Eu, whose values were 20 and 51% too high."}, "notes": ["The indices and the reflectance, at normal incidence, hold well below the gap and above the vibrations, and the polarisability is by Clausius and Mossotti's relation. A single permittivity is a mean over directions, and the single index and the reflectance follow from the mean electronic permittivity. The principal indices are listed lowest first, and the birefringence is their spread.", "Tensors have x along a and y in the plane of a and b, and a Born tensor is that of the atom at its site's listed position, with a row for each direction of the field. An element's sites are numbered in the structure's order.", "The structure's stability wasn't tested in HSE06.", "The remaining notes are on the crystal's structure and ground state.", "In our tests on five chlorides and bromides, the gap in r²SCAN with a U was up to 1.5 eV too narrow. We have tested no fluoride, whose gap may be several eV too narrow.", "r²SCAN+U can choose the wrong magnetic order, or give one to a crystal that really has none.", "With a U, an order of the d orbitals can distort a crystal far more than it really does."], "values": {"electronic_permittivity": 2.41, "refractive_index": 1.55, "principal_refractive_indices": [1.549, 1.551, 1.557], "birefringence": 0.007, "reflectance_below_the_gap": 0.047, "electronic_polarisability_Å3_per_formula_unit": 10.6, "electronic_permittivity_tensor": [[2.42, 0, 0], [0, 2.41, 0], [0, 0, 2.4]], "born_charges_e": [{"site": "Ag1", "mean": 1.35, "tensor": [[1.43, -0.16, -0.06], [-0.14, 1.3, -0.11], [-0.06, -0.12, 1.34]]}, {"site": "Ag2", "mean": 1.38, "tensor": [[1.36, 0.05, 0.07], [0.05, 1.35, 0.01], [0.06, 0.05, 1.42]]}, {"site": "Ag3", "mean": 1.37, "tensor": [[1.36, -0.06, -0.1], [-0.05, 1.4, 0.08], [-0.09, 0.04, 1.35]]}, {"site": "Ag4", "mean": 1.36, "tensor": [[1.42, 0.01, 0.17], [0.02, 1.4, -0.08], [0.15, -0.08, 1.25]]}, {"site": "Co1", "mean": 2.25, "tensor": [[2.24, 0.07, 0.14], [0.02, 2.22, 0.05], [0.06, 0.04, 2.3]]}, {"site": "Co2", "mean": 2.25, "tensor": [[2.25, -0.08, -0.08], [-0.02, 2.24, 0.06], [-0.02, 0.07, 2.26]]}, {"site": "Al1", "mean": 3.06, "tensor": [[3.1, 0.02, -0.02], [-0.01, 3.19, 0.04], [0.01, 0, 2.88]]}, {"site": "Al2", "mean": 3.06, "tensor": [[3.1, 0.01, -0.01], [-0.01, 2.89, -0.09], [0, -0.04, 3.18]]}, {"site": "F1", "mean": -1.18, "tensor": [[-1.5, 0, -0.01], [-0.01, -1.02, 0.03], [-0.02, 0.03, -1.01]]}, {"site": "F2", "mean": -1.14, "tensor": [[-1.18, 0.23, -0.04], [0.25, -1.39, -0.03], [-0.04, 0, -0.84]]}, {"site": "F3", "mean": -1.15, "tensor": [[-1.01, 0.08, -0.02], [0.07, -1.32, -0.14], [-0.02, -0.15, -1.13]]}, {"site": "F4", "mean": -1.14, "tensor": [[-1.12, -0.12, 0.23], [-0.12, -0.94, 0.1], [0.24, 0.1, -1.36]]}, {"site": "F5", "mean": -1.15, "tensor": [[-1.01, 0.04, -0.06], [0.05, -1.08, -0.08], [-0.05, -0.07, -1.38]]}, {"site": "F6", "mean": -1.14, "tensor": [[-1.12, -0.25, 0.05], [-0.25, -1.38, -0.02], [0.04, -0.03, -0.91]]}, {"site": "F7", "mean": -1.14, "tensor": [[-1.19, 0.08, -0.2], [0.08, -0.86, 0.15], [-0.22, 0.15, -1.35]]}]}, "structure": {"cell": {"a": 7.215, "b": 7.265, "c": 7.282, "alpha": 88.22, "beta": 60.38, "gamma": 60.71}, "sites": [["Ag", "1a", 0, 0, 0], ["Ag", "1b", 0, 0, 0.5], ["Ag", "1c", 0, 0.5, 0], ["Ag", "1d", 0.5, 0, 0], ["Co", "1g", 0, 0.5, 0.5], ["Co", "1h", 0.5, 0.5, 0.5], ["Al", "1e", 0.5, 0.5, 0], ["Al", "1f", 0.5, 0, 0.5], ["F", "2i", 0.1294, 0.6218, 0.6202], ["F", "2i", 0.2336, 0.1835, 0.4813], ["F", "2i", 0.2659, 0.7945, 0.1255], ["F", "2i", 0.2725, 0.435, 0.1811], ["F", "2i", 0.3115, 0.1271, 0.7952], ["F", "2i", 0.3852, 0.8205, 0.5623], ["F", "2i", 0.3984, 0.5127, 0.8163]], "relaxed_in": "r²SCAN+U (U = 2.3 eV on Co)", "starting_structure": "a calculated one from the Materials Cloud three-dimensional crystals database, as copied in the data set Massive Atomic Diversity"}, "ground_state": {"method": "r²SCAN+U", "program": "dft", "energy_above_hull_meV_per_atom": 6, "magnetic_order": "ferrimagnetic"}, "notes_on_the_results": {"notes": ["The remaining notes are on the crystal's structure and ground state.", "The crystal's structure is within 0.1 Å of space group C2/c.", "The crystal's relaxation began in space group Imma with 22 atoms in the primitive cell, and didn't keep that symmetry.", "Its opposed Co moments are equal, as in an antiferromagnet, and it counts as ferrimagnetic only because no symmetry relates their sites."]}, "run_times": {"this_property": ["HSE06 single point (22 atoms, 3×3×3 k-mesh, spin-polarised): 7.3 min on 16 vCPUs (AMD EPYC).", "HSE06 DFPT permittivity and Born charges with their ground state (22 atoms, 3×3×3 k-mesh, spin-polarised): 19 min on 32 vCPUs (AMD EPYC).", "Together these used 12 vCPU-hours."]}}